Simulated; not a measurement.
{"formula": "Na2Cr2SnSe6", "space_group": "C2/m", "property": "band gap", "method": {"name": "HSE06, without phonons or spin–orbit coupling, but for the values that name the coupling", "program": "dft", "known_error": "In our tests on 44 magnetic insulators of 3d metals, HSE06 missed the measured gap, mostly an edge of absorption, by 0.7 eV on average, and was usually too wide."}, "notes": ["Whether the gap is direct is judged in the zone of the magnetic cell, which is twice as large as the crystal's primitive cell and folds its bands.", "HSE06 can open a false gap in a magnetic chalcogenide, pnictide or intermetallic compound of V, Cr, Fe, Co or Ni that is really a metal, or make a real gap far too wide: in one of our tests three times the measured one.", "That is with the moments along c, and is only an estimate, since a magnet's band edges may be other states in the two methods.", "The remaining notes are on the crystal's structure and ground state.", "r²SCAN can choose the wrong magnetic order, or give one to a crystal that really has none."], "caution": "The crystal's structure or ground state is in some doubt; see the notes after the results.", "structure": {"cell": {"a": 6.502, "b": 11.361, "c": 7.313, "beta": 106.62}, "sites": [["Na", "4g", 0, 0.1621, 0], ["Cr", "4h", 0, 0.3321, 0.5], ["Sn", "2c", 0, 0, 0.5], ["Se", "4i", 0.2802, 0, 0.2935], ["Se", "8j", 0.2403, 0.1754, 0.7047]], "relaxed_in": "r²SCAN", "starting_structure": "a calculated one from the Alexandria database"}, "values": {"band_gap_eV": 1.68, "gap_type": "indirect", "least_direct_gap_eV": 1.88, "band_gap_with_spin_orbit_eV": 1.55}, "ground_state": {"method": "r²SCAN", "program": "dft", "energy_above_hull_meV_per_atom": 0, "band_gap_eV": 1.31, "band_gap_with_spin_orbit_eV": 1.18, "magnetic_order": "antiferromagnetic"}, "notes_on_the_results": {"notes": ["The gap with spin–orbit coupling is HSE06's, less the 0.13 eV that the coupling takes from the gap in r²SCAN on this structure.", "The remaining notes are on the crystal's structure and ground state.", "The ground state's band edges weren't searched for again with spin–orbit coupling, so its gap with that may be too wide."]}, "run_times": {"this_property": ["HSE06 single point with band energies (22 atoms, 12 k-points, bands at 7 k-points, spin-polarised): 78 s on 16 vCPUs (AMD EPYC).", "PBEsol+U single point (22 atoms, 6 k-points, spin-polarised): 10 s on 4 vCPUs (AMD EPYC).", "HSE06 single point (22 atoms, 12 k-points, spin-polarised): 37 s on 16 vCPUs (AMD EPYC).", "Together these used 31 vCPU-minutes."]}}